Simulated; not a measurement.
{"formula": "Ba2Ge", "space_group": "Pnma", "property": "point defect", "of": {"defect": "interstitial H"}, "method": {"name": "HSE06 supercell at one k-point, with the atoms held where r²SCAN left them after a search in PBEsol, and corrected for its size", "program": "VASP 6.6.1, with our DFT code for the band gap and the permittivities, and pydefect 0.10.1 for the correction", "known_error": "Hydrogen's levels were 0.09 eV from measured ones on average in eight semiconductors."}, "notes": ["Only its likeliest places were calculated, so a lower one may have been missed. Only the nearest neighbours are listed, so longer bonds may be left out."], "caution": "Some of these results are doubtful; see the notes after them.", "values": {"host_band_gap_eV": 0.31}, "structure": {"cell": {"a": 8.485, "b": 5.443, "c": 10.143}, "sites": [["Ba", "4c", 0.0173, 0.25, 0.1716], ["Ba", "4c", 0.1466, 0.25, 0.5846], ["Ge", "4c", 0.2491, 0.25, 0.9017]], "relaxed_in": "r²SCAN", "starting_structure": "a measured one from the Crystallography Open Database"}, "ground_state": {"method": "r²SCAN", "program": "our DFT code", "energy_above_hull_meV_per_atom": 0, "magnetic_order": "none"}, "notes_on_the_results": {"notes": ["Charges from +1 to −1 were calculated, in a supercell of 48 atoms whose images lie 13.2 Å apart. There, at one mean-value k-point, away from Γ, VASP relaxed twelve defect structures with PBEsol, and then, with r²SCAN, the best at each charge that the defect held. A relaxation stops, often at its first step in the second functional, once it is predicted to gain under 4 meV more in the first or 8 meV in the second, and that gain is counted. One that runs out of steps may have up to 50 meV left. The size correction (after Kumagai and Oba) uses a static permittivity of 25 to 38 by axis, from our DFT code's perturbation theory with r²SCAN. That functional gives this crystal a direct gap of only 0.19 eV, so the permittivity is a rough one, from a coarse k-mesh that avoids the points of high symmetry.", "VASP then ran HSE06 on three of the defect's structures and on the perfect cell, with the atoms held. Those are the states that were stable in r²SCAN or might become so, and the hybrid hasn't tested any other charge. The valence-band top is the perfect cell's highest level, moved by r²SCAN's step from its k-point to the true top, and the gap of 0.3 eV is HSE06's by our DFT code.", "As the Fermi level rises through the gap, the defect's charge seems to go from +1 to −1. (+1/−1) isn't settled: at a charge of 0, not every starting structure settled in the search for a distortion that traps its electron. Whatever that state's energy, the charges +1 and −1 cross 0.26 eV above the valence-band top and 0.05 eV below the conduction-band bottom, so the donor level is at least that deep. The charge of −1 may not be stable at all, since the state at a charge of 0 may lie lower.", "Counting from the valence-band top, the study from r²SCAN's energies, in the same gap, has (+1/−1) unsettled at 0.20 eV.", "At a charge of +1, it has 1 Ge at 1.68 Å. At a charge of −1, it has 4 Ba at 2.50 to 2.58 Å.", "Not every starting structure settled in the search for a distortion that traps an electron at a charge of +1, so a lower state at a charge of 0 may have been missed.", "These further numbers aren't settled. By HSE06's own states, at +1, 0 and −1, (+1/0) lies 0.27 eV inside the conduction band. The energy of so spread an electron depends on the cell. At its one k-point, the perfect crystal's lowest empty level lies 0.45 eV above the conduction-band bottom, and the electron gains up to 0.07 eV by exchange with itself.", "The remaining notes are on the crystal's structure and ground state.", "In r²SCAN, a gap as narrow as this crystal's is often half the real one, or less."]}, "run_times": {"this_property": ["Our DFT code, r²SCAN single point, 2 runs (12 atoms): 12 s (24 k-points) and 19 s (90 k-points) on 4 vCPUs (AMD EPYC).", "Our DFT code, HSE06 single point with band energies, 2 runs (12 atoms, 32 k-points): 1.9 min (bands at 2 k-points) and 2.0 min (bands at 4 k-points) on 32 vCPUs (AMD EPYC).", "Our DFT code, r²SCAN single point with band energies (12 atoms, 54 k-points, bands at 4 k-points): 17 s on 4 vCPUs (AMD EPYC).", "Our DFT code, r²SCAN DFPT permittivity and Born charges with their ground state (12 atoms, 24 k-points): 3.1 min on 16 vCPUs (AMD EPYC).", "Our DFT code, r²SCAN DFPT Γ-point phonons with their ground state (12 atoms, 24 k-points): 9.8 min on 16 vCPUs (AMD EPYC).", "pydefect, finite-size charge corrections, 14 runs: 2 s each on 4 vCPUs (AMD EPYC), summing to 28 s.", "Its runs, timed or not, include those on the perfect crystal, and the semilocal search for the defect's structures."]}}